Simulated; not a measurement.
{"formula": "Na2Ni(SeO4)2", "space_group": "P-1", "property": "refractive index and optical absorption", "method": {"name": "r²SCAN+U by independent particles, moved to HSE06's gap, without excitons, local fields, phonons or spin–orbit coupling", "program": "dft", "known_error": "We have no test on magnets, and in our tests on 54 other crystals with direct gaps over 1.2 eV, it missed the refractive index measured below the gap by 3% on average."}, "notes": ["In a magnet one shift for all transitions is crude, and those within an ion's own shell, which colour many such crystals, are missing.", "The onsets share the error of HSE06's gap. In our tests on 44 magnetic insulators of 3d metals, HSE06 missed the measured gap, mostly an edge of absorption, by 0.7 eV on average, and was usually too wide.", "The remaining notes are on the crystal's structure and ground state.", "In our tests on oxides of divalent Mn or Ni, the gap in r²SCAN with a U was mostly too narrow, by up to 1.8 eV.", "r²SCAN+U can choose the wrong magnetic order, or give one to a crystal that really has none."], "caution": "The crystal's structure or ground state is in some doubt; see the notes after the results.", "values": {"refractive_index_at_long_wavelengths": 1.69, "electronic_permittivity": 2.85, "refractive_index_at_589_nm": 1.71, "refractive_index_at_589_nm_by_polarisation": {"at 31° from c": 1.65, "at 47° from a": 1.71, "at 40° from b": 1.76}, "birefringence_at_long_wavelengths": 0.109, "birefringence_at_589_nm": 0.115, "abbe_number": 46, "onset_of_direct_absorption_at_1_per_μm_eV": 5.42, "onset_above_band_gap_eV": 0.61, "onset_of_direct_absorption_at_10_per_μm_eV": 5.93, "direct_absorption_at_589_nm_per_μm": 0, "efficiency_of_an_ideal_solar_cell_0.5_μm_thick_by_direct_absorption_percent": 0.0}, "structure": {"cell": {"a": 4.812, "b": 5.92, "c": 6.931, "alpha": 68.85, "beta": 78.25, "gamma": 73.4}, "sites": [["Na", "2i", 0.2726, 0.2577, 0.3461], ["Ni", "1a", 0, 0, 0], ["Se", "2i", 0.3765, 0.3182, 0.7983], ["O", "2i", 0.255, 0.6008, 0.6498], ["O", "2i", 0.1893, 0.2452, 0.033], ["O", "2i", 0.283, 0.7019, 0.174], ["O", "2i", 0.3303, 0.1034, 0.712]], "relaxed_in": "r²SCAN+U (U = 2.4 eV on Ni)", "starting_structure": "a calculated one from the Open Quantum Materials Database"}, "ground_state": {"method": "r²SCAN+U", "program": "dft", "energy_above_hull_meV_per_atom": 29, "magnetic_order": "ferromagnetic", "kind_of_order_is_decided_in_this_method": false}, "notes_on_the_results": {"notes": ["Every transition is moved up by 1.21 eV, which makes the least direct gap 4.86 eV, as in HSE06. The band gap in HSE06 is 4.81 eV, and without a phonon or the flip of a spin nothing is absorbed between the two.", "The transition across r²SCAN+U's least direct gap, at Γ, is forbidden or nearly so: its Kane energy 2|p|²/m is under 0.01 eV. The first transition at that point whose mean Kane energy is 1 eV or more lies 0.91 eV higher.", "Direct absorption that is under 1 per μm, but can still matter in a thick piece, begins at the least direct gap of 4.86 eV.", "Some polarisation reaches 1 per μm at 5.40 eV, and at 5.76 eV all of them do, a spread of 0.36 eV. The first polarisation lies at 17° from a and the last at 30° from b, 78° apart. In between, the strongest absorption falls back to 0.90 per μm, at 5.57 eV.", "Up to 12 eV, the mean ε₂, smoothed by 0.1 eV, has peaks of 2.0 at 7.6 eV, 2.1 at 8.3 eV and 2.8 at 10.0 eV.", "The remaining notes are on the crystal's structure and ground state.", "The crystal's relaxation moved far from the starting structure.", "The magnetic order is undecided, since the lowest states are too close to rank with confidence."]}, "run_times": {"this_property": ["HSE06 single point with band energies (13 atoms, 36 k-points, bands at 7 k-points, spin-polarised): 37 s on 16 vCPUs (AMD EPYC).", "r²SCAN+U single point with independent-particle optics (13 atoms, 240 k-points, 120-point k-mesh for the optics, 103 bands, k·p interpolation between the k-points, spin-polarised): 48 s on 16 vCPUs (Intel Xeon).", "r²SCAN+U single point with independent-particle optics (13 atoms, 240 k-points, 1 k-point for the optics, 28 empty bands, spin-polarised): 1.8 min on 16 vCPUs (Intel Xeon).", "Together these used 51 vCPU-minutes."]}}